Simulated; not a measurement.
{"formula": "RbBaCrS4", "space_group": "P2_1/m", "property": "Bader charges", "method": {"name": "r²SCAN+rVV10, with Bader's analysis of the density", "program": "our DFT code", "known_error": "In our tests on over 100 crystals, our DFT code's and VASP's mean charges of an element differed by 0.01 e in the median, and by about 0.3 e at most, in perchlorates, where our DFT code's match a calculation with all the electrons."}, "notes": ["Sites are numbered by element in the order of the structure's list, and are given only where an element's atoms differ by 0.05 e or more.", "A Bader charge is not an oxidation state: in a salt it's usually smaller, and in an alloy it also counts how the atoms share the space.", "Our own script averages the atoms' charges, and gives any maximum of the density on a bond between two like atoms of a non-metal or metalloid to those atoms.", "Electrons between the atoms, as in an electride, count as an atom's unless the density has a maximum there.", "The remaining notes are on the crystal's structure and ground state.", "Without a U, r²SCAN+rVV10 can turn an insulating sulfide or selenide with moments into a metal, as r²SCAN did GaV₄S₈ in our tests, though most such metals had no gap in HSE06 either.", "r²SCAN+rVV10 can give a metal moments that are too large, or that the real one lacks, and can choose the wrong order."], "structure": {"cell": {"a": 6.495, "b": 6.656, "c": 9.414, "beta": 110.13}, "sites": [["Rb", "2e", 0.1532, 0.25, 0.4036], ["Ba", "2e", 0.28, 0.25, 0.9731], ["Cr", "2e", 0.6623, 0.25, 0.7786], ["S", "2e", 0.8238, 0.25, 0.0217], ["S", "2e", 0.8892, 0.25, 0.6649], ["S", "4f", 0.4564, 0.5031, 0.7255]], "relaxed_in": "r²SCAN+rVV10", "starting_structure": "a calculated one from the Alexandria database"}, "values": {"mean_charges_e": {"Rb": 0.84, "Ba": 1.48, "Cr": 1.35, "S": -0.92}, "charges_of_unlike_sites_e": {"S1": -1.04, "S2": -0.89, "S3": -0.87}, "mean_basin_volumes_Å3": {"Rb": 27.7, "Ba": 25.9, "Cr": 9.9, "S": 31.9}}, "ground_state": {"method": "r²SCAN+rVV10", "program": "our DFT code", "energy_above_hull_meV_per_atom": 75, "magnetic_order": "ferromagnetic"}, "run_times": {"this_property": ["Our DFT code, r²SCAN+rVV10 single point with Bader charges (14 atoms, 320 k-points, spin-polarised): 56 s on 16 vCPUs (AMD EPYC)."]}}